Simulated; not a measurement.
{"formula": "RbNiIO6", "space_group": "P312", "property": "band gap", "method": {"name": "HSE06, without phonons or spin–orbit coupling, but for the values that name the coupling", "program": "dft", "known_error": "In our tests on eight compounds of Cr, Fe, Co or Ni without moments, HSE06's gap was always wider than the measured one, by 0.5 to 2.3 eV, about as much as it lay above plain r²SCAN's."}, "notes": ["If this gap lies between the filled and the empty d levels of Ni, HSE06 may overstate it, since in pyrite it sets such levels over 1 eV farther apart than GW does (Zhang and Jiang, 2021, Front. Chem. 9, 747972).", "HSE06's band edges were sought on its k-mesh, at points where the ground state's bands lie at or near their edges, and where its own levels pointed to a narrower gap. So a place that symmetry doesn't fix is usually taken from those bands, and is only rough.", "The change that spin–orbit coupling makes to the gap is from HSE06 made self-consistent with it.", "Coordinates of k are in the reciprocal axes of the conventional cell."], "structure": {"cell": {"a": 4.959, "c": 6.449}, "sites": [["Rb", "1a", 0, 0, 0], ["Ni", "1d", "1/3", "2/3", 0.5], ["I", "1f", "2/3", "1/3", 0.5], ["O", "6l", 0.0029, 0.3776, 0.6634]], "relaxed_in": "r²SCAN", "starting_structure": "a calculated one from the Alexandria database"}, "values": {"band_gap_eV": 3.27, "gap_type": "direct", "valence_top_at": "near k = (0.67, −0.33, 0.08)", "conduction_bottom_at": "near k = (0.67, −0.33, 0.08)", "least_direct_gap_eV": 3.27, "band_gap_with_spin_orbit_eV": 3.23, "least_direct_gap_with_spin_orbit_eV": 3.23}, "ground_state": {"method": "r²SCAN", "program": "dft", "energy_above_hull_meV_per_atom": 3, "band_gap_eV": 1.76, "band_gap_with_spin_orbit_eV": 1.72, "magnetic_order": "none"}, "run_times": {"this_property": ["HSE06 single point with band energies, 2 runs (9 atoms): 10 s (24 k-points, bands at 1 k-point) and 25 s (81 k-points, bands at 4 k-points) on 16 vCPUs (Intel Xeon).", "HSE06+SOC single point with band energies (9 atoms, 24 k-points, bands at 1 k-point): 50 s on 16 vCPUs (Intel Xeon).", "Together these used 23 vCPU-minutes."]}}